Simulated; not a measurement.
{"formula": "ThSn2O6", "space_group": "C2/m", "property": "refractive index and optical absorption", "method": {"name": "r²SCAN by independent particles, moved to HSE06's gap, without excitons, local fields, phonons or spin–orbit coupling", "program": "dft", "known_error": "In our tests on 54 crystals with direct gaps over 1.2 eV, it missed the refractive index measured below the gap by 3% on average, while Abbe numbers were about a quarter too high, and absorption near the edge was often only half the measured."}, "notes": ["The remaining notes are on the crystal's structure and ground state.", "The gap in r²SCAN is typically 20 to 30% too narrow, by our tests.", "With spin–orbit coupling a gap in r²SCAN is usually too narrow, so it needn't be nearer the real one than the gap without."], "caution": "Some of these results are doubtful; see the notes after them.", "structure": {"cell": {"a": 10.479, "b": 3.957, "c": 7.272, "beta": 120.22}, "sites": [["Th", "2a", 0, 0, 0], ["Sn", "4i", 0.174, 0, 0.602], ["O", "4i", 0.0195, 0, 0.6921], ["O", "4i", 0.2744, 0, 0.4039], ["O", "4i", 0.3541, 0, 0.894]], "relaxed_in": "r²SCAN", "starting_structure": "a calculated one from the Open Quantum Materials Database"}, "values": {"refractive_index_at_long_wavelengths": 1.9, "electronic_permittivity": 3.6, "refractive_index_at_589_nm": 1.93, "refractive_index_at_589_nm_by_polarisation": {"at 22° from a": 1.91, "at 53° from c": 1.93, "along b": 1.94}, "birefringence_at_long_wavelengths": 0.034, "birefringence_at_589_nm": 0.037, "abbe_number": 41, "onset_of_direct_absorption_at_1_per_μm_eV": 4.77, "onset_above_band_gap_eV": 0.21, "onset_of_direct_absorption_at_10_per_μm_eV": 5.76, "direct_absorption_at_589_nm_per_μm": 0, "efficiency_of_an_ideal_solar_cell_0.5_μm_thick_by_direct_absorption_percent": 0.0}, "ground_state": {"method": "r²SCAN", "program": "dft", "energy_above_hull_meV_per_atom": 80, "magnetic_order": "none"}, "notes_on_the_results": {"notes": ["Every transition is moved up by 1.02 eV, which makes the least direct gap 4.60 eV, as in HSE06. The band gap in HSE06 is 4.56 eV, and without phonons nothing is absorbed between the two.", "The transition across r²SCAN's least direct gap, at Γ, is weak: its Kane energy 2|p|²/m is 0.96 eV, as a mean over polarisations. The first transition at that point whose mean Kane energy is 1 eV or more lies 0.49 eV higher.", "Some polarisation reaches 1 per μm at 4.62 eV, and at 5.34 eV all of them do, a spread of 0.72 eV. The first polarisation lies along b and the last at 27° from c, 90° apart.", "Up to 12 eV, the mean ε₂, smoothed by 0.1 eV, has a peak of 4.5 at 9.4 eV.", "Spin–orbit coupling, which is left out, narrows the least direct gap by 0.21 eV, and may move the onsets by as much.", "The onsets share the error of HSE06's gap. In our tests on crystals other than halides to which it gave 4 to 6 eV, HSE06 missed 14 measured band gaps by 0.4 eV on average, nearly always too narrow, and 28 edges of absorption by as much, either way."]}, "run_times": {"this_property": ["HSE06 single point with band energies (9 atoms, 45 k-points, bands at 7 k-points): 14 s on 16 vCPUs (Intel Xeon).", "r²SCAN single point with independent-particle optics (9 atoms, 120 k-points, 60-point k-mesh for the optics, 79 bands, k·p interpolation between the k-points): 47 s on 4 vCPUs (Intel Xeon).", "r²SCAN single point with independent-particle optics (9 atoms, 120 k-points, 1 k-point for the optics, 29 empty bands): 17 s on 4 vCPUs (Intel Xeon).", "Together these used 8.0 vCPU-minutes."]}}